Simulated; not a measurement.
{"material": "amorphous SiO₂/largely crystalline HfO₂ with an oxide layer of 75% Pm and 25% Pb", "family": "dipole layers between amorphous silica and largely crystalline hafnia", "design": {"dopant": "Pm", "codopant": "Pb", "share": 25}, "added_cations_1e14_per_cm2": {"Pb": 1.81, "Pm": 5.44}, "method": "Learned potentials made this structure. NEP89 quenched the two films, and PET-MAD relaxed them, and then, with every mass set to 25 u, melted the middle of the stack at 5000 K, held it at 3200 K for 4.5 ps, cooled it to 1400 K in 9 ps and then to 100 K, and relaxed it. r²SCAN in our DFT code at 500 eV (PAW, Γ point, dipole correction) then relaxed it for up to 12 steps, towards 0.12 eV/Å. Atoms tagged 0 stayed where the potentials put them, and those tagged 2 moved as one body. The undoped stacks' and crystalline oxides' values were calculated beforehand in our DFT code, with the same PAW files. A threshold shift is the vacuum step of a blank, which is the same stack with a layer of HfO₂, less this stack's. The learned potential is poor for open 4f shells, so it melted La in place of Pm, and only the DFT relaxation tells the two apart. There Pm is trivalent, with its 4f electrons held in the core, so their levels are left out of the gap.", "check_against_measurements": "This method missed its check: for six elements, differences between mean shifts were 0.32 V off, where 0.25 was allowed and predicting no change gives 0.44. That supports a large change's direction, and not its size. The other quantities are unchecked. No measured shift was compared for Pb. No measured shift was compared for Pm.", "limits": "There is no silicon channel, gate metal or fixed charge, and the layer was put at the interface by hand. The potentials have no explicit long-range electrostatics. PET-MAD's energies favour large dipoles more than r²SCAN's do, so it probably exaggerates differences between layers. The slab's free faces can set its gap. The melt's height is fixed by an assumed volume for each oxide, which the added thickness mostly repeats.", "note": "This is one small glass. Its step scatters from glass to glass by 0.6 to 1.2 V, depending on the layer, so only the mean of many is a prediction. A state's shares are as our DFT code divides it among the atoms, and another division would give other shares.", "caution": "Some of these results are doubtful; see the notes after them.", "zero_of_the_shifts": "The blank only adds HfO₂ to HfO₂, which should shift nothing, yet its vacuum step lies 0.26 ± 0.05 V from that of the stack with no layer, for an unknown cause. So the zero of these shifts is unsure by about that much, and those from the blank were mostly more negative than the measured ones.", "threshold_shift_of_all_cells_V": {"mean": -0.621, "standard_error": 0.069, "cells": 128, "mean_from_the_stack_with_no_layer": -0.356}, "r2SCAN": {"vacuum_step_hafnia_less_silica_eV": -0.232, "slab_gap_eV": 3.211, "highest_filled_state_shares": {"O": 0.95, "Si": 0.0, "Hf": 0.04, "Pb": 0.0, "Pm": 0.01}, "lowest_empty_state_shares": {"O": 0.35, "Si": 0.03, "Hf": 0.0, "Pb": 0.61, "Pm": 0.0}, "threshold_shift_V": -1.163, "largest_force_left_eV_per_angstrom": 1.062, "dopants": {"Pb": {"effective_coordination_number": 2.51, "oxygen_bond_angstrom": 2.313, "share_of_its_oxygens_on_Si": 0.83, "share_of_its_oxygens_on_Hf": 0.0}, "Pm": {"effective_coordination_number": 5.18, "oxygen_bond_angstrom": 2.355, "share_of_its_oxygens_on_Si": 0.65, "share_of_its_oxygens_on_Hf": 0.42}}, "Si_O_Si_bridges": 40, "oxygens_on_one_Si": 16, "O_O_bonds": 0}, "structure_from_the_learned_potentials": {"cell_angstrom": [10.5, 10.5, 29.0], "elements": "O O Si O Si O O O O O Si Si O O O O O O O Si O O Si O O O O O Si O O O O Si O Si O Si O O Si O O O Si O O O Si O Si Si Si Si Si O O O O O O O O O Si Si Si Si O Si O Si O O O Hf O O O O O O O Hf Hf O O O O O Hf Hf O O O O O O Hf Hf O O Hf O Hf O O Hf Hf O Hf Hf O O Hf O Hf O O Hf O O O O O O Hf O Hf O O Hf O O O Hf O Hf Hf O O Hf Hf O Pb Pm Pm O O O O Pm O O Pm Pm O Pm Pb O O O O", "tags": "1110110010000111110001001100101010111010100110110100000000110000011111112122121211122221112122111121111112211221122212222121222211221112112221121111111111111111111", "positions_angstrom": [[1.104, 5.412, 11.879], [2.084, 5.127, 9.444], [2.38, 0.263, 9.235], [2.556, 7.418, 8.488], [7.899, 1.46, 9.452], [7.83, 1.664, 16.712], [2.048, 0.667, 7.661], [3.734, 3.728, 5.727], [1.272, 9.626, 9.612], [0.396, 8.59, 7.443], [4.088, 7.032, 8.138], [5.14, 9.681, 6.609], [4.251, 5.845, 7.05], [8.666, 1.925, 14.299], [9.016, 5.449, 18.318], [6.652, 1.453, 10.434], [0.544, 7.195, 9.897], [2.791, 7.136, 11.412], [7.866, 5.01, 7.338], [4.957, 4.532, 6.412], [5.914, 10.472, 7.81], [8.302, 10.453, 9.013], [1.022, 4.642, 8.301], [4.654, 8.32, 7.348], [0.482, 5.784, 16.375], [6.336, 9.048, 9.996], [7.579, 8.41, 7.639], [7.849, 2.363, 8.078], [10.402, 6.135, 14.888], [9.134, 9.117, 5.567], [10.194, 4.251, 9.173], [1.551, 3.405, 7.389], [7.549, 4.27, 9.716], [1.189, 8.236, 8.792], [4.68, 9.184, 11.851], [1.72, 6.251, 10.628], [5.599, 2.669, 13.712], [7.139, 3.821, 8.158], [3.39, 2.492, 12.306], [9.204, 5.132, 5.195], [2.004, 1.756, 11.87], [6.347, 9.361, 5.533], [3.873, 10.435, 5.936], [1.645, 0.411, 12.627], [4.739, 8.837, 10.278], [7.524, 7.031, 5.452], [3.368, 4.042, 14.474], [2.183, 1.511, 10.228], [2.306, 0.413, 6.077], [3.774, 9.907, 9.505], [7.704, 5.474, 5.79], [7.001, 9.549, 8.633], [0.225, 5.644, 5.583], [2.143, 3.384, 5.847], [7.676, 8.526, 6.014], [5.615, 3.677, 7.629], [6.231, 4.824, 5.383], [2.024, 1.841, 5.344], [4.742, 7.234, 9.648], [9.102, 2.166, 10.345], [0.423, 7.21, 5.127], [0.58, 5.734, 7.177], [1.295, 9.807, 5.412], [1.266, 4.502, 5.018], [0.193, 8.676, 5.852], [4.287, 3.485, 13.225], [0.174, 4.267, 12.52], [9.063, 3.799, 10.218], [9.228, 4.379, 11.734], [9.149, 1.305, 15.706], [8.931, 7.949, 18.119], [4.965, 9.017, 13.458], [9.123, 6.79, 22.147], [3.57, 6.931, 16.314], [7.373, 9.542, 23.92], [5.626, 8.253, 23.541], [3.882, 0.107, 20.3], [2.128, 4.27, 21.957], [4.695, 4.893, 12.479], [3.877, 1.86, 23.979], [5.924, 5.281, 18.216], [3.888, 2.889, 20.19], [0.254, 8.009, 20.042], [9.129, 3.011, 23.545], [0.375, 0.426, 22.446], [5.631, 4.261, 21.96], [0.379, 1.86, 23.974], [5.761, 7.812, 18.043], [0.38, 0.147, 20.27], [7.341, 3.021, 20.149], [9.124, 8.254, 23.539], [9.043, 9.198, 19.827], [3.87, 9.544, 23.915], [7.374, 7.102, 23.967], [3.571, 4.28, 17.926], [2.169, 0.159, 18.356], [3.659, 8.166, 19.331], [0.902, 7.234, 14.212], [7.375, 5.67, 22.441], [7.607, 1.557, 18.79], [7.229, 0.174, 20.204], [0.05, 1.859, 16.443], [5.457, 9.254, 19.63], [1.676, 2.706, 18.716], [1.941, 9.172, 19.799], [3.872, 7.104, 23.966], [3.875, 4.299, 23.912], [2.343, 4.34, 19.796], [0.341, 1.177, 18.406], [0.371, 9.545, 23.911], [3.873, 5.673, 22.441], [7.361, 6.719, 18.688], [7.367, 5.504, 20.348], [7.379, 1.858, 23.982], [3.876, 0.426, 22.453], [0.377, 4.3, 23.908], [4.098, 6.342, 18.128], [5.629, 9.512, 21.962], [2.126, 6.792, 22.143], [5.629, 3.008, 23.547], [2.128, 1.54, 22.158], [9.093, 0.097, 18.398], [5.625, 6.786, 22.15], [1.313, 8.427, 17.747], [2.122, 9.516, 21.957], [9.127, 4.265, 21.957], [2.128, 3.012, 23.543], [5.628, 1.537, 22.165], [3.781, 1.508, 18.699], [3.485, 1.677, 16.599], [9.126, 1.54, 22.161], [7.377, 0.423, 22.454], [0.377, 5.076, 20.276], [8.874, 6.593, 14.801], [7.264, 8.18, 20.093], [2.124, 8.256, 23.536], [4.05, 5.492, 20.283], [5.573, 4.002, 19.79], [0.374, 5.675, 22.435], [7.38, 4.298, 23.915], [9.119, 9.515, 21.96], [9.038, 4.256, 19.904], [0.237, 6.782, 18.238], [0.376, 7.104, 23.963], [0.322, 9.116, 12.395], [7.956, 8.655, 14.911], [3.101, 6.516, 13.773], [2.051, 6.026, 18.672], [5.113, 10.434, 18.003], [5.894, 10.176, 14.152], [5.708, 2.396, 18.33], [1.99, 3.618, 16.338], [8.556, 9.573, 12.895], [3.553, 8.88, 14.223], [3.091, 9.203, 16.542], [5.618, 1.798, 15.863], [9.462, 2.544, 18.988], [7.391, 1.054, 12.603], [6.396, 6.119, 11.903], [0.803, 2.84, 12.178], [5.727, 7.554, 13.577], [9.325, 10.205, 15.627], [0.118, 4.647, 14.096]]}, "structure_after_r2SCAN": {"cell_angstrom": [10.5, 10.5, 29.0], "elements": "O O Si O Si O O O O O Si Si O O O O O O O Si O O Si O O O O O Si O O O O Si O Si O Si O O Si O O O Si O O O Si O Si Si Si Si Si O O O O O O O O O Si Si Si Si O Si O Si O O O Hf O O O O O O O Hf Hf O O O O O Hf Hf O O O O O O Hf Hf O O Hf O Hf O O Hf Hf O Hf Hf O O Hf O Hf O O Hf O O O O O O Hf O Hf O O Hf O O O Hf O Hf Hf O O Hf Hf O Pb Pm Pm O O O O Pm O O Pm Pm O Pm Pb O O O O", "tags": "1110110010000111110001001100101010111010100110110100000000110000011111112122121211122221112122111121111112211221122212222121222211221112112221121111111111111111111", "positions_angstrom": [[1.092, 5.392, 11.863], [2.096, 5.099, 9.429], [2.357, 0.239, 9.224], [2.556, 7.418, 8.488], [7.926, 1.454, 9.465], [7.302, 0.876, 16.136], [2.048, 0.667, 7.661], [3.734, 3.728, 5.727], [1.263, 9.61, 9.597], [0.396, 8.59, 7.443], [4.088, 7.032, 8.138], [5.14, 9.681, 6.609], [4.251, 5.845, 7.05], [8.408, 1.396, 13.792], [8.324, 4.836, 17.944], [6.679, 1.431, 10.446], [0.569, 7.174, 9.892], [2.881, 6.988, 11.39], [7.866, 5.01, 7.338], [4.957, 4.532, 6.412], [5.914, 10.472, 7.81], [8.303, 10.445, 9.009], [1.022, 4.642, 8.301], [4.654, 8.32, 7.348], [0.009, 5.293, 16.233], [6.305, 9.069, 9.992], [7.579, 8.41, 7.639], [7.849, 2.363, 8.078], [10.118, 5.905, 14.814], [9.134, 9.117, 5.567], [10.172, 4.29, 9.136], [1.551, 3.405, 7.389], [7.512, 4.271, 9.702], [1.189, 8.236, 8.792], [4.676, 9.108, 11.849], [1.738, 6.226, 10.609], [5.329, 2.309, 13.724], [7.139, 3.821, 8.158], [3.236, 2.093, 12.324], [9.204, 5.132, 5.195], [1.79, 1.594, 11.813], [6.347, 9.361, 5.533], [3.873, 10.435, 5.936], [1.215, 0.312, 12.503], [4.716, 8.79, 10.262], [7.524, 7.031, 5.452], [3.028, 3.734, 14.364], [2.074, 1.482, 10.181], [2.306, 0.413, 6.077], [3.762, 9.895, 9.52], [7.704, 5.474, 5.79], [7.001, 9.549, 8.633], [0.225, 5.644, 5.583], [2.143, 3.384, 5.847], [7.676, 8.526, 6.014], [5.615, 3.677, 7.629], [6.231, 4.824, 5.383], [2.024, 1.841, 5.344], [4.769, 7.207, 9.621], [9.152, 2.186, 10.263], [0.423, 7.21, 5.127], [0.58, 5.734, 7.177], [1.295, 9.807, 5.412], [1.266, 4.502, 5.018], [0.193, 8.676, 5.852], [4.05, 3.173, 13.215], [0.117, 4.225, 12.391], [9.037, 3.8, 10.157], [9.187, 4.421, 11.644], [8.736, 0.81, 15.24], [8.257, 7.356, 17.704], [4.592, 8.658, 13.413], [8.46, 6.172, 21.733], [3.003, 6.578, 16.017], [6.71, 8.924, 23.506], [4.963, 7.636, 23.127], [3.233, -0.45, 19.893], [1.464, 3.652, 21.543], [4.471, 4.572, 12.476], [3.214, 1.242, 23.565], [5.214, 4.741, 17.841], [3.256, 2.326, 19.698], [-0.455, 7.42, 19.76], [8.466, 2.393, 23.131], [-0.288, -0.192, 22.032], [4.968, 3.644, 21.546], [-0.284, 1.242, 23.56], [5.133, 7.281, 17.72], [-0.273, -0.442, 19.837], [6.684, 2.366, 19.716], [8.461, 7.636, 23.125], [8.39, 8.619, 19.417], [3.207, 8.926, 23.501], [6.711, 6.484, 23.553], [2.744, 3.887, 17.483], [1.533, -0.467, 17.908], [3.061, 7.611, 19.087], [0.668, 7.025, 14.302], [6.712, 5.053, 22.026], [6.976, 0.935, 18.311], [6.629, -0.415, 19.757], [-0.53, 1.493, 16.082], [4.825, 8.698, 19.252], [1.04, 2.112, 18.327], [1.269, 8.538, 19.39], [3.209, 6.486, 23.552], [3.212, 3.681, 23.498], [1.7, 3.782, 19.368], [-0.267, 0.605, 17.998], [-0.292, 8.927, 23.497], [3.21, 5.055, 22.026], [6.692, 6.133, 18.325], [6.69, 4.857, 19.945], [6.716, 1.24, 23.568], [3.212, -0.192, 22.039], [-0.286, 3.683, 23.494], [3.43, 5.879, 17.816], [4.966, 8.894, 21.548], [1.463, 6.174, 21.729], [4.966, 2.39, 23.133], [1.465, 0.922, 21.744], [8.477, -0.526, 17.914], [4.962, 6.168, 21.736], [0.549, 7.84, 17.48], [1.459, 8.898, 21.543], [8.464, 3.647, 21.543], [1.465, 2.394, 23.129], [4.965, 0.919, 21.751], [3.128, 0.89, 18.284], [2.786, 1.147, 16.21], [8.463, 0.922, 21.747], [6.714, -0.195, 22.04], [-0.31, 4.473, 19.819], [8.619, 6.431, 14.601], [6.648, 7.569, 19.747], [1.461, 7.638, 23.122], [3.435, 4.873, 19.894], [4.949, 3.417, 19.386], [-0.289, 5.057, 22.021], [6.716, 3.68, 23.501], [8.456, 8.897, 21.546], [8.347, 3.604, 19.497], [-0.443, 6.125, 18.063], [-0.288, 6.487, 23.548], [-0.34, 9.13, 12.712], [7.531, 8.329, 14.962], [2.873, 6.14, 13.675], [1.441, 5.641, 18.542], [4.528, 9.898, 17.618], [5.481, 9.736, 14.257], [5.1, 1.852, 17.843], [1.419, 3.065, 15.914], [7.83, 9.136, 12.896], [3.104, 8.543, 13.959], [2.062, 8.629, 16.013], [4.931, 1.138, 15.609], [8.789, 1.921, 18.542], [6.764, 0.592, 12.497], [6.166, 5.836, 11.94], [0.763, 2.822, 12.066], [5.276, 7.174, 13.556], [9.292, 9.75, 15.136], [-0.009, 4.482, 13.975]]}, "notes_on_the_results": {"known_limit": "Where our DFT code holds a lanthanide's 4f shell in the core, it uses pslibrary's PAW files with an added f projector. That projector was set by agreement with VASP, so a repeat in VASP isn't wholly independent. "}, "run_times": ["melt and quench of 2 cells with the learned potential PET-MAD, 64 runs (163 atoms): 2,333 to 4,987 s each on 4 vCPUs (AMD EPYC, Intel Xeon).", "r²SCAN relaxation in our DFT code, 128 runs (163 atoms): 156 to 1,598 s each on 16 vCPUs (AMD EPYC, Intel Xeon).", "HSE06 single point in our DFT code, 4 runs (163 atoms): 1,265 to 1,348 s each on 16 vCPUs (AMD EPYC, Intel Xeon)."]}